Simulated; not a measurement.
{"formula": "Eu2Mg3H10", "space_group": "C2/m", "property": "refractive index and optical absorption", "method": {"name": "r²SCAN by independent particles, moved to HSE06's gap, without excitons, local fields, phonons or spin–orbit coupling", "program": "dft", "known_error": "We have no test on magnets, and in our tests on 54 other crystals with direct gaps over 1.2 eV, it missed the refractive index measured below the gap by 3% on average."}, "notes": ["The onsets share the error of HSE06's gap. In our tests on three rock-salt chalcogenides of divalent europium, HSE06's gap was 1 to 1.5 eV narrower than the measured one, and we have no test on its other compounds.", "Coordinates of k are in the reciprocal axes of the conventional cell.", "The remaining notes are on the crystal's structure and ground state.", "The measured crystal that matches it was made under high pressure, and may be only metastable at normal pressure.", "r²SCAN can make the volume of a compound of divalent Eu 5% too small.", "r²SCAN puts europium's filled 4f states too high, so the real gap may be much wider than r²SCAN's.", "r²SCAN can choose the wrong magnetic order, or give one to a crystal that really has none."], "caution": "Some of these results are doubtful; see the notes after them.", "values": {"refractive_index_at_long_wavelengths": 2.11, "electronic_permittivity": 4.44, "refractive_index_at_589_nm": 2.3, "refractive_index_at_589_nm_by_polarisation": {"at 42° from a": 2.28, "at 21° from c": 2.3, "along b": 2.32}, "birefringence_at_long_wavelengths": 0.023, "birefringence_at_589_nm": 0.036, "abbe_number": null, "onset_of_direct_absorption_at_1_per_μm_eV": 2.36, "onset_above_band_gap_eV": 0.18, "onset_of_direct_absorption_at_10_per_μm_eV": 2.74, "direct_absorption_at_589_nm_per_μm": 0, "efficiency_of_an_ideal_solar_cell_0.5_μm_thick_by_direct_absorption_percent": 14.6}, "structure": {"cell": {"a": 17.378, "b": 5.62, "c": 7.246, "beta": 110.93}, "sites": [["Eu", "4i", 0.1165, 0, 0.722], ["Eu", "4i", 0.2231, 0, 0.3186], ["Mg", "4g", 0, 0.2415, 0], ["Mg", "4i", 0.3245, 0, 0.9755], ["Mg", "4i", 0.4248, 0, 0.5524], ["H", "4e", 0.25, 0.25, 0], ["H", "4h", 0, 0.2642, 0.5], ["H", "4i", 0.0118, 0, 0.1919], ["H", "4i", 0.2598, 0, 0.7019], ["H", "4i", 0.3638, 0, 0.2579], ["H", "4i", 0.4808, 0, 0.823], ["H", "8j", 0.1151, 0.2244, 0.0337], ["H", "8j", 0.1542, 0.2526, 0.4817]], "relaxed_in": "r²SCAN", "starting_structure": "a calculated one from the Materials Project"}, "ground_state": {"method": "r²SCAN", "program": "dft", "energy_above_hull_meV_per_atom": 14, "magnetic_order": "ferromagnetic"}, "notes_on_the_results": {"notes": ["Every transition is moved up by 1.55 eV, which makes the least direct gap 2.18 eV, as in HSE06. That is also its band gap.", "The transition across r²SCAN's least direct gap, at the zone-boundary point k = (0, 0, 0.5), is weak: its Kane energy 2|p|²/m is 0.05 eV, as a mean over polarisations. No transition at that point up to 3.0 eV higher has a mean Kane energy of 1 eV.", "The polarisations' onsets lie close together: their spread, from where one reaches 1 per μm to where all do, is 0.05 eV.", "Up to 9 eV, the mean ε₂, smoothed, has peaks of 3.1 at 3.1 eV and 6.9 at 7.6 eV.", "The mean index rises by 0.2900 from 656 to 486 nm, for an Abbe number of 4.5, which doesn't count, since the crystal absorbs at or near those wavelengths.", "Sunlight (AM1.5G) offers 10.9 mA/cm² above the band gap of 2.18 eV, of which a film 500 nm thick on a mirror, with no reflection at its front, absorbs 8.4. With only the radiative loss of a perfect absorber with that gap, a film's efficiency would be 14.6%. That is as uncertain as the absorption near the edge.", "The shift exceeds the gap that it corrects, so the strength of the absorption near the edge is uncertain. Where that absorption is strong, the index is uncertain too, even at long wavelengths. In a magnet one shift for all transitions is crude, and those within an ion's own shell, which colour many such crystals, are missing. r²SCAN misplaces the f levels of Eu, so the transitions from or to them are unreliable."]}, "run_times": {"this_property": ["HSE06 single point with band energies (30 atoms, 36 k-points, bands at 6 k-points, spin-polarised): 85 s on 16 vCPUs (AMD EPYC).", "r²SCAN single point with independent-particle optics, 2 runs (30 atoms, 128 k-points, spin-polarised): 62 s (1 k-point for the optics, 85 empty bands) and 10 min (126 empty bands) on 16 vCPUs (AMD EPYC).", "Together these used 3.4 vCPU-hours."]}}